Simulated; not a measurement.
{"formula": "InGa7O12", "space_group": "P-1", "property": "core-level binding energy in X-ray photoemission", "of": {"line": "In 3d5/2"}, "method": {"name": "HSE06 without the valence electrons' spin–orbit coupling, with a core electron taken out of one atom in a supercell of 80 atoms, and the valence electrons relaxed (ΔSCF)", "program": "dft", "known_error": "In our tests without moments, this calculation in HSE06 put 15 measured lines of elements past Ti too low by 0.4 to 2.8 eV, so only differences between one element's crystals should be set against measurements."}, "notes": ["The hole leaves the supercell charged. The DFT code adds 0.53 eV for its periodic images, with the electrons' permittivity of 3.7 to 3.9 that it gives in r²SCAN.", "Counted from the valence band's top, an energy tells as much of that top as of the atom's charge, and a spectrum that is counted from the Fermi level would lie higher.", "The energies are the calculation's own, with no measured line to set their scale. In the supercell, the DFT code's search for a lower state of the electrons was off. Satellites, vibrations and surfaces are left out.", "The remaining notes are on the crystal's structure and ground state.", "The gap in r²SCAN is typically 20 to 30% too narrow, by our tests."], "structure": {"cell": {"a": 7.648, "b": 7.747, "c": 8.508, "alpha": 72.23, "beta": 75.52, "gamma": 67.08}, "sites": [["In", "2i", 0.0227, 0.2895, 0.2882], ["Ga", "2i", 0.0923, 0.0959, 0.7071], ["Ga", "2i", 0.1645, 0.6662, 0.0469], ["Ga", "2i", 0.2274, 0.4593, 0.4589], ["Ga", "2i", 0.2801, 0.0402, 0.0355], ["Ga", "2i", 0.3498, 0.8414, 0.4509], ["Ga", "2i", 0.4175, 0.4071, 0.7948], ["Ga", "2i", 0.4774, 0.2107, 0.2099], ["O", "2i", 0.0352, 0.3173, 0.536], ["O", "2i", 0.0561, 0.2724, 0.0384], ["O", "2i", 0.1259, 0.8711, 0.1334], ["O", "2i", 0.1369, 0.8988, 0.6093], ["O", "2i", 0.2163, 0.4606, 0.6877], ["O", "2i", 0.2259, 0.4456, 0.2201], ["O", "2i", 0.3023, 0.0197, 0.8104], ["O", "2i", 0.3021, 0.0537, 0.2687], ["O", "2i", 0.3708, 0.6182, 0.8786], ["O", "2i", 0.3724, 0.6361, 0.3702], ["O", "2i", 0.4452, 0.2248, 0.4411], ["O", "2i", 0.4649, 0.1912, 0.973]], "relaxed_in": "r²SCAN", "starting_structure": "an ordered model of a disordered alloy, made by putting other elements into a structure from the Materials Project or the Crystallography Open Database and relaxing it with the learned potential PET-OMat"}, "values": {"binding_energy_from_the_valence_band_top_eV": 439.14, "counted_from": "the valence band's top"}, "ground_state": {"method": "r²SCAN", "program": "dft", "energy_above_hull_meV_per_atom": 7, "magnetic_order": "none"}, "notes_on_the_results": {"notes": ["The same calculation in plain r²SCAN gives 442.30 eV. Part of that difference is the core's own, and alike in all of the element's crystals."]}, "run_times": {"this_property": ["HSE06 single point (40 atoms, 12 k-points): 37 s on 16 vCPUs (AMD EPYC).", "r²SCAN DFPT permittivity and Born charges with their ground state (40 atoms, 48 k-points, further k-points of its own for the field's response): 3.6 min on 16 vCPUs (AMD EPYC).", "pydefect, image-charge correction: 3 s on 4 vCPUs (AMD EPYC).", "HSE06 ΔSCF core-level binding energy from a ground state and a spin-polarised core-hole run (80 atoms, 6 k-points): 19 min on 32 vCPUs (AMD EPYC).", "r²SCAN single point (40 atoms, 12 k-points): 33 s on 4 vCPUs (Intel Xeon).", "r²SCAN ΔSCF core-level binding energy from a ground state and a spin-polarised core-hole run (80 atoms, 6 k-points): 1.7 min on 16 vCPUs (AMD EPYC).", "Together these used 12 vCPU-hours."]}}